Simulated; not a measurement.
{"formula": "BaP4Te2", "space_group": "Pnma", "property": "point defect", "of": {"defect": "P vacancy", "site": ["P", "4c", 0.3785, 0.25, 0.1206]}, "method": {"name": "DD-RSH-CAM supercell at one k-point, with the atoms held where r²SCAN+rVV10 left them after a search in PBEsol, and corrected for its size", "program": "VASP 6.6.1, with our DFT code for the band gap and the permittivities, and pydefect 0.10.1 for the correction"}, "notes": ["Charges from +3 to −1 were calculated, in a supercell of 56 atoms whose images lie 9.6 Å apart. There, at one mean-value k-point, away from Γ, VASP relaxed 21 defect structures with PBEsol, and then, with r²SCAN+rVV10, the best at each charge that the defect held. A relaxation stops, often at its first step in the second functional, once it is predicted to gain under 4 meV more in the first or 8 meV in the second, and that gain is counted. One that runs out of steps may have up to 50 meV left. The size correction (after Kumagai and Oba) uses a static permittivity of 12.2 to 19.5 by axis. Of three sites it is on the one that is lowest at a charge of +1, by 0.28 and 1.08 eV in PBEsol. Its other charges were started only there, and on another site its levels may differ.", "Only the nearest neighbours are listed, so longer bonds may be left out.", "The remaining notes are on the crystal's structure and ground state.", "The gap in r²SCAN+rVV10 is typically 20 to 30% too narrow, by our tests."], "caution": "Some of these results are doubtful; see the notes after them.", "values": {"host_band_gap_eV": 1.72, "stable_charges": [1, -1], "further_charges_may_be_stable": true, "transition_levels": [{"charges": "+1/-1", "above_valence_band_eV": 1.11, "below_conduction_band_eV": 0.61}]}, "structure": {"cell": {"a": 16.564, "b": 6.498, "c": 7.095}, "sites": [["Ba", "4c", 0.1621, 0.25, 0.1003], ["P", "4c", 0.0967, 0.25, 0.6659], ["P", "4c", 0.3785, 0.25, 0.1206], ["P", "8d", 0.0651, 0.0063, 0.4619], ["Te", "4c", 0.2473, 0.25, 0.5952], ["Te", "4c", 0.4373, 0.25, 0.4404]], "relaxed_in": "r²SCAN+rVV10", "starting_structure": "a measured one from the Crystallography Open Database"}, "ground_state": {"method": "r²SCAN+rVV10", "program": "our DFT code", "energy_above_hull_meV_per_atom": 0, "magnetic_order": "none"}, "notes_on_the_results": {"notes": ["VASP then ran DD-RSH-CAM on three of the defect's structures and on the perfect cell, with the atoms held. Those are the states that were stable in r²SCAN or might become so, and the hybrid hasn't tested any other charge. The valence-band top is the perfect cell's highest level, moved by r²SCAN's step from its k-point to the true top, and the gap of 1.7 eV is DD-RSH-CAM's by our DFT code. These values leave out spin–orbit coupling, which narrows the ground state's gap by 0.04 eV. DD-RSH-CAM's share of exact exchange falls from 100% at short range to 10% at long range, which is the inverse of the crystal's electronic permittivity, and is half way between at 0.4 Å.", "As the Fermi level rises through the gap, the defect's charge seems to go from +1 to −1. (+1/−1) lies 1.11 eV above the valence-band top and 0.61 eV below the conduction-band bottom. It takes more than one electron at once (negative U), and there the charge 0 lies 0.10 eV higher.", "Counting from the valence-band top, the study from r²SCAN+rVV10's energies, in HSE06's gap of 1.7 eV, has (+1/−1) at 1.02 eV. That puts (+1/−1) 0.68 eV below HSE06's conduction-band bottom.", "At a charge of +1, one Te atom nearby moves 2.0 Å, into the empty site, and then has 2 P at 2.50 Å. At a charge of −1, its 2 nearest P (at first 2.22 Å away) move by up to 0.1 Å outwards and 0.5 Å inwards, and its nearest Te (at first 2.47 Å away) moves about 0.5 Å inwards, and one P and one Te have formed a bond of 2.53 Å.", "The study in r²SCAN has these doubts, which the hybrid hasn't tested. A separate search, for the crystal's doping limits, found this defect lower, with a formation energy at the valence-band top of 3.68 eV at a charge of −2 and 5.18 eV at −3, though perhaps on another site. So a stable charge or a level may be missing or wrong here."], "on_the_method": {"known_error": "This sort of defect wasn't checked systematically, but donors' levels deeper than 0.1 eV were 0.4 eV from measured ones on average, and anion vacancies' 0.2 eV."}}, "run_times": {"this_property": ["Our DFT code, r²SCAN DFPT permittivity and Born charges with their ground state (28 atoms, 32 k-points, further k-points of its own for the field's response): 3.5 min on 16 vCPUs (AMD EPYC).", "Our DFT code, RPA@r²SCAN dielectric matrix at one q-point with its ground state (28 atoms, 2 k-points, 3,186 empty bands, 100 eV screening cutoff): 6.7 min on 16 vCPUs (Intel Xeon).", "Our DFT code, DD-RSH-CAM single point (28 atoms, 18 k-points): 5.4 min on 32 vCPUs (Intel Xeon).", "Our DFT code, DD-RSH-CAM's screened stand-in single point with band energies (28 atoms, 18 k-points, bands at 3 k-points): 6.2 min on 32 vCPUs (Intel Xeon).", "Our DFT code, r²SCAN single point (28 atoms, 18 k-points): 19 s on 4 vCPUs (AMD EPYC).", "Our DFT code, r²SCAN single point (28 atoms, 60 k-points): 16 s on 16 vCPUs (AMD EPYC).", "Our DFT code, r²SCAN single point with band energies, 3 runs (28 atoms, 18 k-points): from 12 s (bands at 11 k-points) to 20 s (bands at 37 k-points) on 16 vCPUs, summing to 47 s.", "Our DFT code, HSE06 single point with band energies (28 atoms, 18 k-points, bands at 3 k-points): 4.2 min on 32 vCPUs (Intel Xeon).", "Our DFT code, r²SCAN single point with band energies (28 atoms, 24 k-points, bands at 4 k-points): 15 s on 16 vCPUs (Intel Xeon).", "Our DFT code, r²SCAN DFPT Γ-point phonons, permittivity and Born charges with their ground state (28 atoms, 32 k-points, further k-points of its own for the field's response): 5.5 min on 16 vCPUs (Intel Xeon).", "pydefect, finite-size charge corrections, 25 runs: 2 to 4 s each on 4 vCPUs, summing to 61 s.", "Its runs, timed or not, include those on the perfect crystal, and the semilocal search for the defect's structures."]}}